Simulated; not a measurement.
{"formula": "Mg(H2PO4)2·2H2O", "space_group": "P2_1/c", "property": "Raman spectrum", "method": {"name": "harmonic modes at Γ, from force constants by displacements in r²SCAN+rVV10, and Born charges and Raman tensors by perturbation theory in r²SCAN, with Placzek's formula for a powder's areas at 532 nm and 300 K, off resonance", "program": "The DFT code, with our own scripts for the modes, their symmetries and their areas", "known_error": "In our tests on 40 insulators, half of 110 measured Raman lines were met within 1.4%, and nine in ten within 7%; the line of largest area was the one that is measured strongest in 8 of 10 crystals (whose spectra we took from memory), and no efficiency was set against a measured one."}, "notes": ["Strongest means of largest area. Widths aren't calculated, and a narrow line may stand taller.", "Only a few kinds of bond are examined in naming a mode's motion, so it may also stretch others.", "The remaining notes are on the crystal's structure and ground state.", "The gap in r²SCAN+rVV10 is typically 20 to 30% too narrow, by our tests."], "caution": "Some of these results are doubtful; see the notes after them.", "structure": {"cell": {"a": 5.225, "b": 9.89, "c": 8.53, "beta": 123.78}, "sites": [["Mg", "2a", 0, 0, 0], ["H", "4e", 0.1164, 0.2182, 0.5046], ["H", "4e", 0.4021, 0.5759, 0.3361], ["H", "4e", 0.4153, 0.0465, 0.7287], ["H", "4e", 0.4659, 0.6125, 0.1055], ["P", "4e", 0.1019, 0.714, 0.8425], ["O", "4e", 0.0069, 0.163, 0.8519], ["O", "4e", 0.1288, 0.1614, 0.6063], ["O", "4e", 0.1246, 0.6336, 0.3622], ["O", "4e", 0.4229, 0.6471, 0.9834], ["O", "4e", 0.4681, 0.0355, 0.2036]], "relaxed_in": "r²SCAN+rVV10", "starting_structure": "a calculated one from the Materials Project"}, "values": {"lines_allowed_by_symmetry": 60, "strongest_line_cm-1": 3045, "strongest_line_percent_of_area": 18, "strongest_line_efficiency_1e-9_per_cm_per_sr": 53, "total_efficiency_1e-9_per_cm_per_sr": 290, "lines": [{"frequency_cm-1": 78, "symmetry": "Ag", "area_percent_of_strongest": 3, "kinetic_energy_and_motion": "O 78%, P 20%; shifts H₂PO₄ groups"}, {"frequency_cm-1": 87, "symmetry": "Bg", "area_percent_of_strongest": "<1", "kinetic_energy_and_motion": "O 74%, P 24%; shifts H₂PO₄ groups"}, {"frequency_cm-1": 91, "symmetry": "Ag", "area_percent_of_strongest": 2, "kinetic_energy_and_motion": "O 71%, P 27%; shifts H₂PO₄ groups"}, {"frequency_cm-1": 101, "symmetry": "Bg", "area_percent_of_strongest": "<1", "kinetic_energy_and_motion": "O 90%; turns H₂PO₄ groups"}, {"frequency_cm-1": 110, "symmetry": "Ag", "area_percent_of_strongest": 2, "kinetic_energy_and_motion": "O 88%"}, {"frequency_cm-1": 131, "symmetry": "Bg", "area_percent_of_strongest": 1, "kinetic_energy_and_motion": "O 93%; turns H₂PO₄ groups"}, {"frequency_cm-1": 148, "symmetry": "Ag", "area_percent_of_strongest": "<1", "kinetic_energy_and_motion": "O 87%; turns H₂PO₄ groups"}, {"frequency_cm-1": 165, "symmetry": "Bg", "area_percent_of_strongest": "<1", "kinetic_energy_and_motion": "O 71%, P 26%; shifts H₂PO₄ groups"}, {"frequency_cm-1": 168, "symmetry": "Ag", "area_percent_of_strongest": 4, "kinetic_energy_and_motion": "O 85%"}, {"frequency_cm-1": 198, "symmetry": "Bg", "area_percent_of_strongest": "<1", "kinetic_energy_and_motion": "O 85%"}, {"frequency_cm-1": 221, "symmetry": "Ag", "area_percent_of_strongest": 2, "kinetic_energy_and_motion": "O 80%, P 17%"}, {"frequency_cm-1": 242, "symmetry": "Bg", "area_percent_of_strongest": "<1", "kinetic_energy_and_motion": "O 82%, P 16%"}, {"frequency_cm-1": 251, "symmetry": "Ag", "area_percent_of_strongest": 2, "kinetic_energy_and_motion": "O 91%; shifts H₂O groups"}, {"frequency_cm-1": 259, "symmetry": "Bg", "area_percent_of_strongest": "<1", "kinetic_energy_and_motion": "O 88%; shifts H₂O groups"}, {"frequency_cm-1": 300, "symmetry": "Ag", "area_percent_of_strongest": 2, "kinetic_energy_and_motion": "O 88%"}, {"frequency_cm-1": 303, "symmetry": "Bg", "area_percent_of_strongest": 1, "kinetic_energy_and_motion": "O 84%"}, {"frequency_cm-1": 325, "symmetry": "Ag", "area_percent_of_strongest": 4, "kinetic_energy_and_motion": "O 89%; shifts H₂O groups"}, {"frequency_cm-1": 356, "symmetry": "Bg", "area_percent_of_strongest": 3, "kinetic_energy_and_motion": "O 94%; bends H₂PO₄ groups"}, {"frequency_cm-1": 377, "symmetry": "Ag", "area_percent_of_strongest": 5, "kinetic_energy_and_motion": "O 90%; bends H₂PO₄ groups"}, {"frequency_cm-1": 391, "symmetry": "Bg", "area_percent_of_strongest": 3, "kinetic_energy_and_motion": "O 88%"}, {"frequency_cm-1": 403, "symmetry": "Ag", "area_percent_of_strongest": 6, "kinetic_energy_and_motion": "O 92%; bends H₂PO₄ groups"}, {"frequency_cm-1": 433, "symmetry": "Bg", "area_percent_of_strongest": 7, "kinetic_energy_and_motion": "O 83%; bends H₂PO₄ groups"}, {"frequency_cm-1": 489, "symmetry": "Bg", "area_percent_of_strongest": 2, "kinetic_energy_and_motion": "O 69%, P 21%; bends H₂PO₄ groups"}, {"frequency_cm-1": 504, "symmetry": "Ag", "area_percent_of_strongest": 7, "kinetic_energy_and_motion": "O 70%, P 26%; bends H₂PO₄ groups"}, {"frequency_cm-1": 513, "symmetry": "Bg", "area_percent_of_strongest": 1, "kinetic_energy_and_motion": "O 73%, P 19%; bends H₂PO₄ groups"}, {"frequency_cm-1": 519, "symmetry": "Ag", "area_percent_of_strongest": 12, "kinetic_energy_and_motion": "O 70%, P 23%; bends H₂PO₄ groups"}, {"frequency_cm-1": 556, "symmetry": "Bg", "area_percent_of_strongest": 5, "kinetic_energy_and_motion": "O 79%; bends H₂PO₄ groups"}, {"frequency_cm-1": 563, "symmetry": "Ag", "area_percent_of_strongest": 10, "kinetic_energy_and_motion": "O 72%, P 16%; bends H₂PO₄ groups"}, {"frequency_cm-1": 617, "symmetry": "Ag", "area_percent_of_strongest": 2, "kinetic_energy_and_motion": "H 87%"}, {"frequency_cm-1": 626, "symmetry": "Bg", "area_percent_of_strongest": 2, "kinetic_energy_and_motion": "H 83%, O 15%"}, {"frequency_cm-1": 688, "symmetry": "Ag", "area_percent_of_strongest": 2, "kinetic_energy_and_motion": "H 93%; turns H₂O groups"}, {"frequency_cm-1": 695, "symmetry": "Bg", "area_percent_of_strongest": 8, "kinetic_energy_and_motion": "H 95%; turns H₂O groups"}, {"frequency_cm-1": 863, "symmetry": "Ag", "area_percent_of_strongest": 28, "kinetic_energy_and_motion": "H 64%, O 32%; bends H₂PO₄ groups"}, {"frequency_cm-1": 876, "symmetry": "Bg", "area_percent_of_strongest": "<1", "kinetic_energy_and_motion": "H 58%, O 38%"}, {"frequency_cm-1": 905, "symmetry": "Ag", "area_percent_of_strongest": 27, "kinetic_energy_and_motion": "H 47%, O 47%"}, {"frequency_cm-1": 905, "symmetry": "Bg", "area_percent_of_strongest": "<1", "kinetic_energy_and_motion": "O 48%, H 44%"}, {"frequency_cm-1": 953, "symmetry": "Ag", "area_percent_of_strongest": 1, "kinetic_energy_and_motion": "O 38%, H 35%, P 27%; stretches P–O antisymmetrically"}, {"frequency_cm-1": 970, "symmetry": "Bg", "area_percent_of_strongest": "<1", "kinetic_energy_and_motion": "H 89%; turns H₂O groups"}, {"frequency_cm-1": 971, "symmetry": "Ag", "area_percent_of_strongest": 5, "kinetic_energy_and_motion": "H 63%, O 25%; turns H₂O groups"}, {"frequency_cm-1": 976, "symmetry": "Bg", "area_percent_of_strongest": 2, "kinetic_energy_and_motion": "H 47%, O 31%, P 22%"}, {"frequency_cm-1": 982, "symmetry": "Bg", "area_percent_of_strongest": "<1", "kinetic_energy_and_motion": "H 45%, O 38%, P 17%"}, {"frequency_cm-1": 990, "symmetry": "Ag", "area_percent_of_strongest": 10, "kinetic_energy_and_motion": "H 78%, O 18%"}, {"frequency_cm-1": 1059, "symmetry": "Ag", "area_percent_of_strongest": 35, "kinetic_energy_and_motion": "O 60%, P 23%, H 17%; stretches P–O symmetrically"}, {"frequency_cm-1": 1113, "symmetry": "Bg", "area_percent_of_strongest": 1, "kinetic_energy_and_motion": "O 53%, P 25%, H 22%; stretches P–O symmetrically"}, {"frequency_cm-1": 1123, "symmetry": "Bg", "area_percent_of_strongest": "<1", "kinetic_energy_and_motion": "O 44%, H 37%, P 19%; stretches P–O antisymmetrically"}, {"frequency_cm-1": 1132, "symmetry": "Ag", "area_percent_of_strongest": 5, "kinetic_energy_and_motion": "O 54%, P 44%; stretches P–O antisymmetrically"}, {"frequency_cm-1": 1206, "symmetry": "Ag", "area_percent_of_strongest": 3, "kinetic_energy_and_motion": "H 88%; bends H₂PO₄ groups"}, {"frequency_cm-1": 1213, "symmetry": "Bg", "area_percent_of_strongest": "<1", "kinetic_energy_and_motion": "H 78%; bends H₂PO₄ groups"}, {"frequency_cm-1": 1215, "symmetry": "Ag", "area_percent_of_strongest": 4, "kinetic_energy_and_motion": "H 78%, O 15%; bends H₂PO₄ groups"}, {"frequency_cm-1": 1329, "symmetry": "Bg", "area_percent_of_strongest": "<1", "kinetic_energy_and_motion": "H 53%, O 24%, P 23%; bends H₂PO₄ groups"}, {"frequency_cm-1": 1676, "symmetry": "Bg", "area_percent_of_strongest": 1, "kinetic_energy_and_motion": "H 93%; bends H₂O groups"}, {"frequency_cm-1": 1680, "symmetry": "Ag", "area_percent_of_strongest": 1, "kinetic_energy_and_motion": "H 93%; bends H₂O groups"}, {"frequency_cm-1": 2946, "symmetry": "Ag", "area_percent_of_strongest": 83, "kinetic_energy_and_motion": "H 94%; stretches O–H"}, {"frequency_cm-1": 3002, "symmetry": "Bg", "area_percent_of_strongest": 23, "kinetic_energy_and_motion": "H 93%; stretches O–H"}, {"frequency_cm-1": 3045, "symmetry": "Ag", "area_percent_of_strongest": 100, "kinetic_energy_and_motion": "H 94%; stretches O–H"}, {"frequency_cm-1": 3075, "symmetry": "Bg", "area_percent_of_strongest": 3, "kinetic_energy_and_motion": "H 94%; stretches O–H"}, {"frequency_cm-1": 3183, "symmetry": "Ag", "area_percent_of_strongest": 23, "kinetic_energy_and_motion": "H 93%; stretches O–H"}, {"frequency_cm-1": 3194, "symmetry": "Bg", "area_percent_of_strongest": 32, "kinetic_energy_and_motion": "H 93%; stretches O–H"}, {"frequency_cm-1": 3390, "symmetry": "Ag", "area_percent_of_strongest": 34, "kinetic_energy_and_motion": "H 95%; stretches O–H"}, {"frequency_cm-1": 3406, "symmetry": "Bg", "area_percent_of_strongest": 18, "kinetic_energy_and_motion": "H 95%; stretches O–H"}], "optical_modes_by_where_symmetry_allows_them": {"Raman": "30Ag + 30Bg", "infrared": "32Au + 31Bu"}, "mean_electronic_permittivity": 2.38}, "ground_state": {"method": "r²SCAN+rVV10", "program": "dft", "energy_above_hull_meV_per_atom": 0, "magnetic_order": "none"}, "notes_on_the_results": {"notes": ["The line at 2946 cm⁻¹ is 83% as strong as the strongest, so a small error could make them change places.", "In the vibration at 3045 cm⁻¹, with the largest move of an atom taken as 0.1 Å, the first-order changes of length include −0.01 to +0.11 Å for O–H (0.99 to 1.01 Å long, and changing most at 1.00).", "For the three strongest lines, the sites with at least 15% of the kinetic energy are: H4 (69%) and H2 (22%) in the Ag line at 3045 cm⁻¹; H1 (92%) in the Ag line at 2946 cm⁻¹; O3 (27%), O1 (27%) and P (23%) in the Ag line at 1059 cm⁻¹. An element's sites are numbered in the structure's order.", "A separate calculation of its harmonic spectrum, by frozen waves, found no imaginary mode at its own wavevectors."]}, "run_times": {"this_property": ["r²SCAN+rVV10 finite-difference Γ-point phonons with their ground state (42 atoms, 36 k-points): 8.3 min on 16 vCPUs (Intel Xeon).", "r²SCAN DFPT permittivity and Born charges with their ground state (42 atoms, 36 k-points, further k-points of its own for the field's response): 24 s on 16 vCPUs (Intel Xeon).", "r²SCAN DFPT Raman tensors and χ⁽²⁾ with their ground state (42 atoms, 12 k-points, 36-point k-mesh for the density and further k-points of its own for the field's response): 90 s on 16 vCPUs (Intel Xeon).", "Together these used 2.7 vCPU-hours."]}}